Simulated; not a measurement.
{"material": "amorphous SiO₂ on 4H-SiC", "family": "amorphous insulators on GaN and silicon carbide", "design": {"channel": "4H-SiC", "host": "Si", "guest": null, "share": 0.5, "nitrogen": 0}, "what": "one periodic stack of amorphous SiO₂ and 4H-SiC(0001), with two interfaces", "formula": "C120H24O84Si156", "method": "Quenched from the melt with the learned potential PET-MAD, and partly relaxed in r²SCAN with the channel's inner planes held. The barriers use this stack's line-up, HSE06 edges for the channel, and dielectric-dependent PBE0 edges for the vibrating glass. The channel is two mirrored halves, whose backs are capped with hydrogen and face each other across a gap.", "check_against_measurements": {"summary": "Barriers for holes were compared with 18 photoemission values from three groups, mostly of simple oxides on GaN. A change of insulator within one group's values was 0.63 eV off, against 1.03 eV for predicting no change, but among the metal oxides alone it was hardly better than predicting no change. Barriers for electrons failed the same check (1.6 eV off, no better than no change), and oxynitrides, the interface's own dipole and the other properties are unchecked.", "properties": {"barrier for holes": {"bar": "missed, with an error in a change of 0.63 eV, where 0.5 was allowed and predicting no change gives 1.03", "least_change_taken_as_resolved": "0.65 eV"}}, "failed": {"barrier for electrons": "an error in a change of 1.63 eV, against a bar of 0.50 and 1.60 for predicting no change"}}, "caveats": ["The hybrid's gaps of these glasses can miss those of real films by about 2 eV either way. Silica's is 9.9 eV against a measured 8.9 (Afanas'ev and Stesmans, 2000), and MgO's barriers on GaN are 2.3 eV for holes and 0.1 for electrons, against a measured 1.2 and 2.8 (Supardan and colleagues, 2019)."], "caution": "Some of these results are doubtful; see the notes after them.", "against_photoemission": "In this design's mean, the insulator's conduction edge over the channel's valence edge is 0.31 eV above one group's measured value, and the barrier for holes is 0.62 eV above one group's measured value.", "quench_ps": 13.8, "barriers_ev": {"electrons": 2.716, "holes": 3.977}, "r2scan_gap_at_one_k_point_ev": 2.385, "largest_force_left_ev_angstrom": 0.057, "structure_from_learned_potential": {"lattice_angstrom": [[9.228, 5.328, 0.0], [-9.228, 5.328, 0.0], [0.0, 0.0, 46.521]], "sites_fractional": [["Si", 0.9991, 0.5048, 0.5882], ["Si", 0.1711, 0.8346, 0.5878], ["Si", 0.993, 0.9975, 0.5881], ["Si", 0.1662, 0.334, 0.5894], ["Si", 0.3342, 0.6675, 0.5888], ["Si", 0.3303, 0.1603, 0.5909], ["Si", 0.5002, 0.5036, 0.5896], ["Si", 0.6636, 0.8345, 0.5891], ["Si", 0.4981, 0.0021, 0.5899], ["Si", 0.6723, 0.3423, 0.5914], ["Si", 0.8336, 0.6703, 0.5862], ["Si", 0.8399, 0.1744, 0.5913], ["C", 0.1678, 0.6666, 0.5753], ["C", 0.3349, 0.0022, 0.5743], ["C", 0.1656, 0.1656, 0.5768], ["C", 0.3327, 0.4995, 0.5755], ["C", 0.499, 0.8361, 0.5755], ["C", 0.4993, 0.3333, 0.5785], ["C", 0.6658, 0.6693, 0.5748], ["C", 0.8293, 0.0033, 0.5757], ["C", 0.6696, 0.1716, 0.5785], ["C", 0.8327, 0.5019, 0.5741], ["C", 0.0027, 0.836, 0.575], ["C", 0.0016, 0.3375, 0.5758], ["Si", 0.167, 0.6664, 0.5347], ["Si", 0.3338, 0.0006, 0.5346], ["Si", 0.1669, 0.1664, 0.5355], ["Si", 0.333, 0.4997, 0.535], ["Si", 0.4997, 0.8341, 0.535], ["Si", 0.4999, 0.3331, 0.5361], ["Si", 0.666, 0.667, 0.5346], ["Si", 0.832, 0.0008, 0.5351], ["Si", 0.6675, 0.1678, 0.5361], ["Si", 0.8327, 0.4995, 0.5344], ["Si", 0.0009, 0.8341, 0.5346], ["Si", 0.0001, 0.3339, 0.5351], ["C", 0.1667, 0.5, 0.5215], ["C", 0.3333, 0.8333, 0.5215], ["C", 0.1667, 1.0, 0.5215], ["C", 0.3333, 0.3333, 0.5215], ["C", 0.5, 0.6667, 0.5215], ["C", 0.5, 0.1667, 0.5215], ["C", 0.6667, 0.5, 0.5215], ["C", 0.8333, 0.8333, 0.5215], ["C", 0.6667, 1.0, 0.5215], ["C", 0.8333, 0.3333, 0.5215], ["C", 0.0, 0.6667, 0.5215], ["C", 0.0, 0.1667, 0.5215], ["Si", 0.1667, 0.5, 0.4808], ["Si", 0.3333, 0.8333, 0.4808], ["Si", 0.1667, 1.0, 0.4808], ["Si", 0.3333, 0.3333, 0.4808], ["Si", 0.5, 0.6667, 0.4808], ["Si", 0.5, 0.1667, 0.4808], ["Si", 0.6667, 0.5, 0.4808], ["Si", 0.8333, 0.8333, 0.4808], ["Si", 0.6667, 1.0, 0.4808], ["Si", 0.8333, 0.3333, 0.4808], ["Si", 0.0, 0.6667, 0.4808], ["Si", 0.0, 0.1667, 0.4808], ["C", 0.1667, 0.6667, 0.4673], ["C", 0.3333, 0.0, 0.4673], ["C", 0.1667, 0.1667, 0.4673], ["C", 0.3333, 0.5, 0.4673], ["C", 0.5, 0.8333, 0.4673], ["C", 0.5, 0.3333, 0.4673], ["C", 0.6667, 0.6667, 0.4673], ["C", 0.8333, 0.0, 0.4673], ["C", 0.6667, 0.1667, 0.4673], ["C", 0.8333, 0.5, 0.4673], ["C", 0.0, 0.8333, 0.4673], ["C", 0.0, 0.3333, 0.4673], ["Si", 0.1667, 0.6667, 0.4267], ["Si", 0.3333, 0.0, 0.4267], ["Si", 0.1667, 0.1667, 0.4267], ["Si", 0.3333, 0.5, 0.4267], ["Si", 0.5, 0.8333, 0.4267], ["Si", 0.5, 0.3333, 0.4267], ["Si", 0.6667, 0.6667, 0.4267], ["Si", 0.8333, 0.0, 0.4267], ["Si", 0.6667, 0.1667, 0.4267], ["Si", 0.8333, 0.5, 0.4267], ["Si", 0.0, 0.8333, 0.4267], ["Si", 0.0, 0.3333, 0.4267], ["C", 1.0, 0.5, 0.4133], ["C", 0.1667, 0.8333, 0.4133], ["C", 0.0, 0.0, 0.4133], ["C", 0.1667, 0.3333, 0.4133], ["C", 0.3333, 0.6667, 0.4133], ["C", 0.3333, 0.1667, 0.4133], ["C", 0.5, 0.5, 0.4133], ["C", 0.6667, 0.8333, 0.4133], ["C", 0.5, 1.0, 0.4133], ["C", 0.6667, 0.3333, 0.4133], ["C", 0.8333, 0.6667, 0.4133], ["C", 0.8333, 0.1667, 0.4133], ["Si", 1.0, 0.5, 0.3726], ["Si", 0.1667, 0.8333, 0.3726], ["Si", 0.0, 0.0, 0.3726], ["Si", 0.1667, 0.3333, 0.3726], ["Si", 0.3333, 0.6667, 0.3726], ["Si", 0.3333, 0.1667, 0.3726], ["Si", 0.5, 0.5, 0.3726], ["Si", 0.6667, 0.8333, 0.3726], ["Si", 0.5, 1.0, 0.3726], ["Si", 0.6667, 0.3333, 0.3726], ["Si", 0.8333, 0.6667, 0.3726], ["Si", 0.8333, 0.1667, 0.3726], ["C", 0.1667, 0.6667, 0.359], ["C", 0.3333, 0.0, 0.359], ["C", 0.1667, 0.1667, 0.359], ["C", 0.3333, 0.5, 0.359], ["C", 0.5, 0.8333, 0.359], ["C", 0.5, 0.3333, 0.359], ["C", 0.6667, 0.6667, 0.359], ["C", 0.8333, 0.0, 0.359], ["C", 0.6667, 0.1667, 0.359], ["C", 0.8333, 0.5, 0.359], ["C", 0.0, 0.8333, 0.359], ["C", 0.0, 0.3333, 0.359], ["H", 0.1667, 0.6667, 0.336], ["H", 0.3333, 0.0, 0.336], ["H", 0.1667, 0.1667, 0.336], ["H", 0.3333, 0.5, 0.336], ["H", 0.5, 0.8333, 0.336], ["H", 0.5, 0.3333, 0.336], ["H", 0.6667, 0.6667, 0.336], ["H", 0.8333, 0.0, 0.336], ["H", 0.6667, 0.1667, 0.336], ["H", 0.8333, 0.5, 0.336], ["H", 0.0, 0.8333, 0.336], ["H", 0.0, 0.3333, 0.336], ["Si", 0.9982, 0.5023, 0.0022], ["Si", 0.1666, 0.8432, 0.9987], ["Si", 0.0012, 0.0079, 0.9999], ["Si", 0.1748, 0.3402, 0.9999], ["Si", 0.328, 0.6678, 0.0018], ["Si", 0.3302, 0.1671, 0.0018], ["Si", 0.4988, 0.4974, 0.0002], ["Si", 0.6614, 0.8262, 0.9958], ["Si", 0.4994, 0.9992, 0.0025], ["Si", 0.6672, 0.3342, 0.0013], ["Si", 0.8329, 0.6647, 0.0004], ["Si", 0.84, 0.1684, 0.9976], ["C", 0.1636, 0.6732, 0.0137], ["C", 0.3326, 0.0016, 0.0145], ["C", 0.166, 0.1707, 0.0147], ["C", 0.336, 0.5039, 0.0143], ["C", 0.5011, 0.8313, 0.0132], ["C", 0.4992, 0.3322, 0.0139], ["C", 0.6659, 0.6661, 0.0121], ["C", 0.8282, 0.9968, 0.0114], ["C", 0.6714, 0.1679, 0.0126], ["C", 0.8315, 0.5005, 0.0157], ["C", 0.9984, 0.8373, 0.0123], ["C", 0.0037, 0.3351, 0.0127], ["Si", 0.166, 0.6685, 0.0543], ["Si", 0.3326, 0.9998, 0.0546], ["Si", 0.1662, 0.1675, 0.0546], ["Si", 0.3337, 0.5004, 0.0545], ["Si", 0.5011, 0.8326, 0.054], ["Si", 0.5, 0.3333, 0.0544], ["Si", 0.6665, 0.6672, 0.0535], ["Si", 0.8315, 0.9988, 0.0532], ["Si", 0.6685, 0.1673, 0.0539], ["Si", 0.8329, 0.5002, 0.0551], ["Si", 0.9999, 0.834, 0.0537], ["Si", 0.0005, 0.3329, 0.0538], ["C", 0.1667, 0.5, 0.0675], ["C", 0.3333, 0.8333, 0.0675], ["C", 0.1667, 1.0, 0.0675], ["C", 0.3333, 0.3333, 0.0675], ["C", 0.5, 0.6667, 0.0675], ["C", 0.5, 0.1667, 0.0675], ["C", 0.6667, 0.5, 0.0675], ["C", 0.8333, 0.8333, 0.0675], ["C", 0.6667, 1.0, 0.0675], ["C", 0.8333, 0.3333, 0.0675], ["C", 0.0, 0.6667, 0.0675], ["C", 0.0, 0.1667, 0.0675], ["Si", 0.1667, 0.5, 0.1082], ["Si", 0.3333, 0.8333, 0.1082], ["Si", 0.1667, 1.0, 0.1082], ["Si", 0.3333, 0.3333, 0.1082], ["Si", 0.5, 0.6667, 0.1082], ["Si", 0.5, 0.1667, 0.1082], ["Si", 0.6667, 0.5, 0.1082], ["Si", 0.8333, 0.8333, 0.1082], ["Si", 0.6667, 1.0, 0.1082], ["Si", 0.8333, 0.3333, 0.1082], ["Si", 0.0, 0.6667, 0.1082], ["Si", 0.0, 0.1667, 0.1082], ["C", 0.1667, 0.6667, 0.1218], ["C", 0.3333, 0.0, 0.1218], ["C", 0.1667, 0.1667, 0.1218], ["C", 0.3333, 0.5, 0.1218], ["C", 0.5, 0.8333, 0.1218], ["C", 0.5, 0.3333, 0.1218], ["C", 0.6667, 0.6667, 0.1218], ["C", 0.8333, 0.0, 0.1218], ["C", 0.6667, 0.1667, 0.1218], ["C", 0.8333, 0.5, 0.1218], ["C", 0.0, 0.8333, 0.1218], ["C", 0.0, 0.3333, 0.1218], ["Si", 0.1667, 0.6667, 0.1624], ["Si", 0.3333, 0.0, 0.1624], ["Si", 0.1667, 0.1667, 0.1624], ["Si", 0.3333, 0.5, 0.1624], ["Si", 0.5, 0.8333, 0.1624], ["Si", 0.5, 0.3333, 0.1624], ["Si", 0.6667, 0.6667, 0.1624], ["Si", 0.8333, 0.0, 0.1624], ["Si", 0.6667, 0.1667, 0.1624], ["Si", 0.8333, 0.5, 0.1624], ["Si", 0.0, 0.8333, 0.1624], ["Si", 0.0, 0.3333, 0.1624], ["C", 1.0, 0.5, 0.1758], ["C", 0.1667, 0.8333, 0.1758], ["C", 0.0, 0.0, 0.1758], ["C", 0.1667, 0.3333, 0.1758], ["C", 0.3333, 0.6667, 0.1758], ["C", 0.3333, 0.1667, 0.1758], ["C", 0.5, 0.5, 0.1758], ["C", 0.6667, 0.8333, 0.1758], ["C", 0.5, 1.0, 0.1758], ["C", 0.6667, 0.3333, 0.1758], ["C", 0.8333, 0.6667, 0.1758], ["C", 0.8333, 0.1667, 0.1758], ["Si", 1.0, 0.5, 0.2165], ["Si", 0.1667, 0.8333, 0.2165], ["Si", 0.0, 0.0, 0.2165], ["Si", 0.1667, 0.3333, 0.2165], ["Si", 0.3333, 0.6667, 0.2165], ["Si", 0.3333, 0.1667, 0.2165], ["Si", 0.5, 0.5, 0.2165], ["Si", 0.6667, 0.8333, 0.2165], ["Si", 0.5, 1.0, 0.2165], ["Si", 0.6667, 0.3333, 0.2165], ["Si", 0.8333, 0.6667, 0.2165], ["Si", 0.8333, 0.1667, 0.2165], ["C", 0.1667, 0.6667, 0.23], ["C", 0.3333, 0.0, 0.23], ["C", 0.1667, 0.1667, 0.23], ["C", 0.3333, 0.5, 0.23], ["C", 0.5, 0.8333, 0.23], ["C", 0.5, 0.3333, 0.23], ["C", 0.6667, 0.6667, 0.23], ["C", 0.8333, 0.0, 0.23], ["C", 0.6667, 0.1667, 0.23], ["C", 0.8333, 0.5, 0.23], ["C", 0.0, 0.8333, 0.23], ["C", 0.0, 0.3333, 0.23], ["H", 0.1667, 0.6667, 0.253], ["H", 0.3333, 0.0, 0.253], ["H", 0.1667, 0.1667, 0.253], ["H", 0.3333, 0.5, 0.253], ["H", 0.5, 0.8333, 0.253], ["H", 0.5, 0.3333, 0.253], ["H", 0.6667, 0.6667, 0.253], ["H", 0.8333, 0.0, 0.253], ["H", 0.6667, 0.1667, 0.253], ["H", 0.8333, 0.5, 0.253], ["H", 0.0, 0.8333, 0.253], ["H", 0.0, 0.3333, 0.253], ["O", 0.8377, 0.6656, 0.6211], ["O", 0.2749, 0.5212, 0.7077], ["O", 0.1349, 0.5546, 0.9201], ["O", 0.9555, 0.51, 0.767], ["O", 0.8691, 0.1696, 0.9623], ["O", 0.2193, 0.9507, 0.8682], ["Si", 0.9637, 0.9706, 0.6559], ["O", 0.3797, 0.5687, 0.9257], ["O", 0.8508, 0.4828, 0.9204], ["O", 0.592, 0.8398, 0.9003], ["Si", 0.9166, 0.5482, 0.8493], ["O", 0.9016, 0.4486, 0.8192], ["Si", 0.0605, 0.8174, 0.8705], ["O", 0.3834, 0.1429, 0.8355], ["O", 0.7101, 0.2277, 0.7836], ["Si", 0.8775, 0.4828, 0.7352], ["Si", 0.497, 0.6692, 0.6376], ["O", 0.8708, 0.1993, 0.6265], ["Si", 0.9495, 0.1061, 0.9411], ["Si", 0.3378, 0.7525, 0.8053], ["Si", 0.0053, 0.5585, 0.9039], ["O", 0.5922, 0.5452, 0.7722], ["O", 0.646, 0.7029, 0.8523], ["O", 0.8053, 0.5861, 0.7331], ["O", 0.6505, 0.4109, 0.8128], ["O", 0.9843, 0.5185, 0.6233], ["O", 0.1546, 0.3246, 0.6246], ["O", 0.0043, 0.4963, 0.7147], ["O", 0.8482, 0.8352, 0.6772], ["Si", 0.4516, 0.6362, 0.7053], ["O", 0.7109, 0.6882, 0.9077], ["O", 0.1694, 0.8784, 0.9634], ["O", 0.32, 0.125, 0.626], ["O", 0.3346, 0.3152, 0.9184], ["O", 0.2043, 0.3572, 0.9648], ["O", 0.9217, 0.8414, 0.8706], ["Si", 0.3499, 0.4252, 0.9436], ["Si", 0.7245, 0.314, 0.8122], ["Si", 0.7655, 0.1061, 0.8442], ["O", 0.6392, 0.9447, 0.7621], ["O", 0.3094, 0.1611, 0.9672], ["O", 0.0524, 0.3904, 0.6695], ["Si", 0.4601, 0.9821, 0.9351], ["O", 0.377, 0.8043, 0.7734], ["Si", 0.2853, 0.2229, 0.8332], ["O", 0.7231, 0.8116, 0.8004], ["O", 0.917, 0.1621, 0.8291], ["O", 0.0556, 0.2181, 0.9159], ["Si", 0.7588, 0.9051, 0.7703], ["Si", 0.8502, 0.5349, 0.6365], ["O", 0.0769, 0.9107, 0.6585], ["Si", 0.1881, 0.2002, 0.9013], ["O", 0.5016, 0.2713, 0.7679], ["Si", 0.4709, 0.8878, 0.7442], ["O", 0.3014, 0.6609, 0.9678], ["O", 0.037, 0.7128, 0.8425], ["Si", 0.8305, 0.4928, 0.954], ["Si", 0.76, 0.6961, 0.8738], ["O", 0.5174, 0.062, 0.7416], ["O", 0.5015, 0.5277, 0.6245], ["Si", 0.6138, 0.7841, 0.8263], ["Si", 0.3241, 0.9807, 0.639], ["O", 0.4424, 0.6975, 0.8193], ["Si", 0.2358, 0.8281, 0.6966], ["Si", 0.0179, 0.2631, 0.647], ["Si", 0.0354, 0.4784, 0.7923], ["O", 0.6461, 0.9443, 0.8355], ["Si", 0.6105, 0.2159, 0.755], ["O", 0.2258, 0.2261, 0.8667], ["O", 0.6466, 0.8015, 0.9596], ["O", 0.9738, 0.4776, 0.8729], ["O", 0.781, 0.5579, 0.8634], ["O", 0.4772, 0.0015, 0.6249], ["O", 0.8303, 0.639, 0.9653], ["O", 0.329, 0.9589, 0.6732], ["O", 0.487, 0.4793, 0.9653], ["O", 0.1998, 0.6798, 0.679], ["O", 0.4886, 0.987, 0.9685], ["Si", 0.3652, 0.9939, 0.8499], ["O", 0.3533, 0.6656, 0.6238], ["O", 0.7044, 0.3823, 0.6266], ["O", 0.9167, 0.0531, 0.7767], ["O", 0.0523, 0.3372, 0.7891], ["O", 0.6852, 0.3518, 0.9662], ["O", 0.4862, 0.9996, 0.8721], ["O", 0.8856, 0.5993, 0.669], ["O", 0.1969, 0.838, 0.6222], ["O", 0.3647, 0.8176, 0.9232], ["O", 0.64, 0.8128, 0.6242], ["O", 0.3712, 0.0571, 0.9256], ["O", 0.1406, 0.0419, 0.9166], ["O", 0.7715, 0.7979, 0.7472], ["Si", 0.6901, 0.814, 0.9243], ["Si", 0.5248, 0.3979, 0.7906], ["O", 0.5516, 0.5721, 0.7183], ["O", 0.141, 0.154, 0.8128], ["O", 0.3136, 0.8455, 0.726], ["O", 0.4912, 0.6664, 0.6715], ["O", 0.1751, 0.61, 0.806], ["Si", 0.134, 0.52, 0.6927], ["Si", 0.6795, 0.6246, 0.7421], ["Si", 0.6155, 0.998, 0.8911], ["O", 0.9517, 0.9805, 0.6217], ["O", 0.0176, 0.0386, 0.9651], ["O", 0.6183, 0.0722, 0.9213], ["O", 0.6976, 0.212, 0.8391], ["O", 0.3388, 0.8781, 0.8253], ["O", 0.0509, 0.7267, 0.8992], ["Si", 0.0088, 0.1734, 0.8004], ["O", 0.8398, 0.9643, 0.9237], ["O", 0.5032, 0.7848, 0.722], ["O", 0.0715, 0.7981, 0.7052], ["O", 0.9756, 0.5004, 0.9677], ["Si", 0.2312, 0.0288, 0.9438], ["Si", 0.2942, 0.6533, 0.9334], ["Si", 0.9624, 0.7711, 0.6789], ["O", 0.7763, 0.1012, 0.8784], ["O", 0.7346, 0.3235, 0.7328], ["O", 0.0003, 0.1286, 0.6669], ["O", 0.3938, 0.3662, 0.8132]]}, "structure_after_r2scan": {"lattice_angstrom": [[9.228, 5.328, 0.0], [-9.228, 5.328, 0.0], [0.0, 0.0, 46.521]], "sites_fractional": [["Si", 0.9994, 0.5038, 0.588], ["Si", 0.1713, 0.8335, 0.5876], ["Si", 0.9931, 0.996, 0.5881], ["Si", 0.1661, 0.3328, 0.5892], ["Si", 0.3345, 0.6665, 0.5888], ["Si", 0.3304, 0.1592, 0.5907], ["Si", 0.5002, 0.5022, 0.5893], ["Si", 0.6639, 0.8331, 0.5889], ["Si", 0.4987, 0.001, 0.5895], ["Si", 0.672, 0.3409, 0.5912], ["Si", 0.8337, 0.6692, 0.5863], ["Si", 0.8399, 0.1729, 0.591], ["C", 0.168, 0.6656, 0.5753], ["C", 0.3352, 0.0013, 0.5741], ["C", 0.1655, 0.1645, 0.5769], ["C", 0.3325, 0.4983, 0.5755], ["C", 0.4994, 0.8354, 0.5754], ["C", 0.4992, 0.3322, 0.5784], ["C", 0.6663, 0.6681, 0.5748], ["C", 0.8297, 0.0022, 0.5757], ["C", 0.6698, 0.1705, 0.5784], ["C", 0.8328, 0.501, 0.574], ["C", 0.0029, 0.835, 0.575], ["C", 0.0018, 0.3367, 0.5757], ["Si", 0.1672, 0.6662, 0.5348], ["Si", 0.3337, 0.0004, 0.5346], ["Si", 0.1668, 0.166, 0.5355], ["Si", 0.3329, 0.4994, 0.5351], ["Si", 0.4998, 0.8339, 0.5351], ["Si", 0.4998, 0.3328, 0.5361], ["Si", 0.6662, 0.6668, 0.5347], ["Si", 0.8319, 0.0005, 0.5351], ["Si", 0.6676, 0.1675, 0.5361], ["Si", 0.8328, 0.4994, 0.5344], ["Si", 0.0009, 0.8339, 0.5346], ["Si", 0.0002, 0.3339, 0.5352], ["C", 0.1667, 0.5, 0.5215], ["C", 0.3333, 0.8333, 0.5215], ["C", 0.1667, 1.0, 0.5215], ["C", 0.3333, 0.3333, 0.5215], ["C", 0.5, 0.6667, 0.5215], ["C", 0.5, 0.1667, 0.5215], ["C", 0.6667, 0.5, 0.5215], ["C", 0.8333, 0.8333, 0.5215], ["C", 0.6667, 1.0, 0.5215], ["C", 0.8333, 0.3333, 0.5215], ["C", 0.0, 0.6667, 0.5215], ["C", 0.0, 0.1667, 0.5215], ["Si", 0.1667, 0.5, 0.4808], ["Si", 0.3333, 0.8333, 0.4808], ["Si", 0.1667, 1.0, 0.4808], ["Si", 0.3333, 0.3333, 0.4808], ["Si", 0.5, 0.6667, 0.4808], ["Si", 0.5, 0.1667, 0.4808], ["Si", 0.6667, 0.5, 0.4808], ["Si", 0.8333, 0.8333, 0.4808], ["Si", 0.6667, 1.0, 0.4808], ["Si", 0.8333, 0.3333, 0.4808], ["Si", 0.0, 0.6667, 0.4808], ["Si", 0.0, 0.1667, 0.4808], ["C", 0.1667, 0.6667, 0.4673], ["C", 0.3333, 0.0, 0.4673], ["C", 0.1667, 0.1667, 0.4673], ["C", 0.3333, 0.5, 0.4673], ["C", 0.5, 0.8333, 0.4673], ["C", 0.5, 0.3333, 0.4673], ["C", 0.6667, 0.6667, 0.4673], ["C", 0.8333, 0.0, 0.4673], ["C", 0.6667, 0.1667, 0.4673], ["C", 0.8333, 0.5, 0.4673], ["C", 0.0, 0.8333, 0.4673], ["C", 0.0, 0.3333, 0.4673], ["Si", 0.1667, 0.6667, 0.4267], ["Si", 0.3333, 0.0, 0.4267], ["Si", 0.1667, 0.1667, 0.4267], ["Si", 0.3333, 0.5, 0.4267], ["Si", 0.5, 0.8333, 0.4267], ["Si", 0.5, 0.3333, 0.4267], ["Si", 0.6667, 0.6667, 0.4267], ["Si", 0.8333, 0.0, 0.4267], ["Si", 0.6667, 0.1667, 0.4267], ["Si", 0.8333, 0.5, 0.4267], ["Si", 0.0, 0.8333, 0.4267], ["Si", 0.0, 0.3333, 0.4267], ["C", 1.0, 0.5, 0.4133], ["C", 0.1667, 0.8333, 0.4133], ["C", 0.0, 0.0, 0.4133], ["C", 0.1667, 0.3333, 0.4133], ["C", 0.3333, 0.6667, 0.4133], ["C", 0.3333, 0.1667, 0.4133], ["C", 0.5, 0.5, 0.4133], ["C", 0.6667, 0.8333, 0.4133], ["C", 0.5, 1.0, 0.4133], ["C", 0.6667, 0.3333, 0.4133], ["C", 0.8333, 0.6667, 0.4133], ["C", 0.8333, 0.1667, 0.4133], ["Si", 1.0, 0.5, 0.3726], ["Si", 0.1667, 0.8333, 0.3726], ["Si", 0.0, 0.0, 0.3726], ["Si", 0.1667, 0.3333, 0.3726], ["Si", 0.3333, 0.6667, 0.3726], ["Si", 0.3333, 0.1667, 0.3726], ["Si", 0.5, 0.5, 0.3726], ["Si", 0.6667, 0.8333, 0.3726], ["Si", 0.5, 1.0, 0.3726], ["Si", 0.6667, 0.3333, 0.3726], ["Si", 0.8333, 0.6667, 0.3726], ["Si", 0.8333, 0.1667, 0.3726], ["C", 0.1667, 0.6667, 0.359], ["C", 0.3333, 0.0, 0.359], ["C", 0.1667, 0.1667, 0.359], ["C", 0.3333, 0.5, 0.359], ["C", 0.5, 0.8333, 0.359], ["C", 0.5, 0.3333, 0.359], ["C", 0.6667, 0.6667, 0.359], ["C", 0.8333, 0.0, 0.359], ["C", 0.6667, 0.1667, 0.359], ["C", 0.8333, 0.5, 0.359], ["C", 0.0, 0.8333, 0.359], ["C", 0.0, 0.3333, 0.359], ["H", 0.1667, 0.6667, 0.336], ["H", 0.3333, 0.0, 0.336], ["H", 0.1667, 0.1667, 0.336], ["H", 0.3333, 0.5, 0.336], ["H", 0.5, 0.8333, 0.336], ["H", 0.5, 0.3333, 0.336], ["H", 0.6667, 0.6667, 0.336], ["H", 0.8333, 0.0, 0.336], ["H", 0.6667, 0.1667, 0.336], ["H", 0.8333, 0.5, 0.336], ["H", 0.0, 0.8333, 0.336], ["H", 0.0, 0.3333, 0.336], ["Si", 0.9983, 0.5005, 0.002], ["Si", 0.1668, 0.8407, 0.9988], ["Si", 0.0012, 0.0057, 0.9999], ["Si", 0.1744, 0.3383, 0.9998], ["Si", 0.3281, 0.6661, 0.0016], ["Si", 0.33, 0.165, 0.0016], ["Si", 0.4985, 0.4956, 0.0001], ["Si", 0.6619, 0.8246, 0.9962], ["Si", 0.4991, 0.9974, 0.0022], ["Si", 0.6666, 0.3322, 0.0012], ["Si", 0.8328, 0.663, 0.0002], ["Si", 0.8397, 0.1663, 0.9975], ["C", 0.1638, 0.6711, 0.0136], ["C", 0.3331, 0.0001, 0.0144], ["C", 0.1661, 0.169, 0.0145], ["C", 0.336, 0.5027, 0.0141], ["C", 0.5008, 0.83, 0.0131], ["C", 0.499, 0.3306, 0.0138], ["C", 0.6659, 0.6642, 0.0121], ["C", 0.8286, 0.9954, 0.0115], ["C", 0.6707, 0.1659, 0.0123], ["C", 0.8317, 0.4988, 0.0155], ["C", 0.9984, 0.8354, 0.0122], ["C", 0.0033, 0.3336, 0.0125], ["Si", 0.1659, 0.6682, 0.0542], ["Si", 0.3326, 0.9995, 0.0545], ["Si", 0.1663, 0.1673, 0.0545], ["Si", 0.3338, 0.5002, 0.0544], ["Si", 0.501, 0.8322, 0.0539], ["Si", 0.4998, 0.3328, 0.0543], ["Si", 0.6664, 0.6666, 0.0535], ["Si", 0.8315, 0.9985, 0.0532], ["Si", 0.6684, 0.1668, 0.0537], ["Si", 0.8328, 0.4999, 0.0549], ["Si", 0.9997, 0.8336, 0.0536], ["Si", 0.0005, 0.3327, 0.0537], ["C", 0.1667, 0.5, 0.0675], ["C", 0.3333, 0.8333, 0.0675], ["C", 0.1667, 1.0, 0.0675], ["C", 0.3333, 0.3333, 0.0675], ["C", 0.5, 0.6667, 0.0675], ["C", 0.5, 0.1667, 0.0675], ["C", 0.6667, 0.5, 0.0675], ["C", 0.8333, 0.8333, 0.0675], ["C", 0.6667, 1.0, 0.0675], ["C", 0.8333, 0.3333, 0.0675], ["C", 0.0, 0.6667, 0.0675], ["C", 0.0, 0.1667, 0.0675], ["Si", 0.1667, 0.5, 0.1082], ["Si", 0.3333, 0.8333, 0.1082], ["Si", 0.1667, 1.0, 0.1082], ["Si", 0.3333, 0.3333, 0.1082], ["Si", 0.5, 0.6667, 0.1082], ["Si", 0.5, 0.1667, 0.1082], ["Si", 0.6667, 0.5, 0.1082], ["Si", 0.8333, 0.8333, 0.1082], ["Si", 0.6667, 1.0, 0.1082], ["Si", 0.8333, 0.3333, 0.1082], ["Si", 0.0, 0.6667, 0.1082], ["Si", 0.0, 0.1667, 0.1082], ["C", 0.1667, 0.6667, 0.1218], ["C", 0.3333, 0.0, 0.1218], ["C", 0.1667, 0.1667, 0.1218], ["C", 0.3333, 0.5, 0.1218], ["C", 0.5, 0.8333, 0.1218], ["C", 0.5, 0.3333, 0.1218], ["C", 0.6667, 0.6667, 0.1218], ["C", 0.8333, 0.0, 0.1218], ["C", 0.6667, 0.1667, 0.1218], ["C", 0.8333, 0.5, 0.1218], ["C", 0.0, 0.8333, 0.1218], ["C", 0.0, 0.3333, 0.1218], ["Si", 0.1667, 0.6667, 0.1624], ["Si", 0.3333, 0.0, 0.1624], ["Si", 0.1667, 0.1667, 0.1624], ["Si", 0.3333, 0.5, 0.1624], ["Si", 0.5, 0.8333, 0.1624], ["Si", 0.5, 0.3333, 0.1624], ["Si", 0.6667, 0.6667, 0.1624], ["Si", 0.8333, 0.0, 0.1624], ["Si", 0.6667, 0.1667, 0.1624], ["Si", 0.8333, 0.5, 0.1624], ["Si", 0.0, 0.8333, 0.1624], ["Si", 0.0, 0.3333, 0.1624], ["C", 1.0, 0.5, 0.1758], ["C", 0.1667, 0.8333, 0.1758], ["C", 0.0, 0.0, 0.1758], ["C", 0.1667, 0.3333, 0.1758], ["C", 0.3333, 0.6667, 0.1758], ["C", 0.3333, 0.1667, 0.1758], ["C", 0.5, 0.5, 0.1758], ["C", 0.6667, 0.8333, 0.1758], ["C", 0.5, 1.0, 0.1758], ["C", 0.6667, 0.3333, 0.1758], ["C", 0.8333, 0.6667, 0.1758], ["C", 0.8333, 0.1667, 0.1758], ["Si", 1.0, 0.5, 0.2165], ["Si", 0.1667, 0.8333, 0.2165], ["Si", 0.0, 0.0, 0.2165], ["Si", 0.1667, 0.3333, 0.2165], ["Si", 0.3333, 0.6667, 0.2165], ["Si", 0.3333, 0.1667, 0.2165], ["Si", 0.5, 0.5, 0.2165], ["Si", 0.6667, 0.8333, 0.2165], ["Si", 0.5, 1.0, 0.2165], ["Si", 0.6667, 0.3333, 0.2165], ["Si", 0.8333, 0.6667, 0.2165], ["Si", 0.8333, 0.1667, 0.2165], ["C", 0.1667, 0.6667, 0.23], ["C", 0.3333, 0.0, 0.23], ["C", 0.1667, 0.1667, 0.23], ["C", 0.3333, 0.5, 0.23], ["C", 0.5, 0.8333, 0.23], ["C", 0.5, 0.3333, 0.23], ["C", 0.6667, 0.6667, 0.23], ["C", 0.8333, 0.0, 0.23], ["C", 0.6667, 0.1667, 0.23], ["C", 0.8333, 0.5, 0.23], ["C", 0.0, 0.8333, 0.23], ["C", 0.0, 0.3333, 0.23], ["H", 0.1667, 0.6667, 0.253], ["H", 0.3333, 0.0, 0.253], ["H", 0.1667, 0.1667, 0.253], ["H", 0.3333, 0.5, 0.253], ["H", 0.5, 0.8333, 0.253], ["H", 0.5, 0.3333, 0.253], ["H", 0.6667, 0.6667, 0.253], ["H", 0.8333, 0.0, 0.253], ["H", 0.6667, 0.1667, 0.253], ["H", 0.8333, 0.5, 0.253], ["H", 0.0, 0.8333, 0.253], ["H", 0.0, 0.3333, 0.253], ["O", 0.8375, 0.6625, 0.6212], ["O", 0.2766, 0.5117, 0.7067], ["O", 0.1349, 0.5474, 0.92], ["O", 0.9569, 0.4982, 0.7676], ["O", 0.8682, 0.1651, 0.9621], ["O", 0.2181, 0.9381, 0.8679], ["Si", 0.9649, 0.9672, 0.6558], ["O", 0.3796, 0.5643, 0.9256], ["O", 0.8487, 0.4759, 0.9203], ["O", 0.59, 0.8278, 0.9011], ["Si", 0.9148, 0.5372, 0.8495], ["O", 0.9013, 0.4354, 0.8198], ["Si", 0.0585, 0.8066, 0.8702], ["O", 0.3814, 0.1268, 0.8348], ["O", 0.716, 0.2155, 0.784], ["Si", 0.8808, 0.4722, 0.7357], ["Si", 0.4982, 0.6671, 0.6374], ["O", 0.8713, 0.1963, 0.6263], ["Si", 0.9479, 0.1004, 0.9412], ["Si", 0.3361, 0.7365, 0.8053], ["Si", 0.0035, 0.5491, 0.9042], ["O", 0.5865, 0.5271, 0.7713], ["O", 0.6414, 0.6907, 0.8534], ["O", 0.8039, 0.5709, 0.7334], ["O", 0.6525, 0.3986, 0.8122], ["O", 0.984, 0.517, 0.6231], ["O", 0.1547, 0.3228, 0.6244], ["O", 0.01, 0.4926, 0.7151], ["O", 0.8503, 0.8318, 0.6773], ["Si", 0.4535, 0.6259, 0.7049], ["O", 0.7133, 0.681, 0.9084], ["O", 0.1704, 0.8741, 0.9633], ["O", 0.3208, 0.1229, 0.6258], ["O", 0.3331, 0.3111, 0.9181], ["O", 0.2032, 0.3533, 0.9645], ["O", 0.9197, 0.8307, 0.8702], ["Si", 0.3487, 0.4204, 0.9436], ["Si", 0.7256, 0.3009, 0.8125], ["Si", 0.7633, 0.0912, 0.8438], ["O", 0.6287, 0.9157, 0.7655], ["O", 0.3096, 0.1569, 0.9669], ["O", 0.05, 0.3858, 0.6693], ["Si", 0.4599, 0.9769, 0.9348], ["O", 0.3637, 0.7855, 0.7729], ["Si", 0.2848, 0.2086, 0.833], ["O", 0.728, 0.7906, 0.8016], ["O", 0.9171, 0.1506, 0.8294], ["O", 0.0542, 0.21, 0.9156], ["Si", 0.7561, 0.8847, 0.7717], ["Si", 0.8493, 0.5314, 0.6364], ["O", 0.0785, 0.9077, 0.6583], ["Si", 0.1876, 0.1927, 0.9013], ["O", 0.5061, 0.2551, 0.7677], ["Si", 0.4685, 0.871, 0.7449], ["O", 0.3004, 0.6577, 0.9676], ["O", 0.0343, 0.7012, 0.8422], ["Si", 0.8297, 0.4901, 0.954], ["Si", 0.7585, 0.6853, 0.8744], ["O", 0.5307, 0.0481, 0.7416], ["O", 0.5013, 0.5256, 0.6243], ["Si", 0.6145, 0.7696, 0.8263], ["Si", 0.3264, 0.9794, 0.6386], ["O", 0.4447, 0.6835, 0.818], ["Si", 0.2386, 0.8231, 0.6961], ["Si", 0.0177, 0.2594, 0.6466], ["Si", 0.0349, 0.4638, 0.793], ["O", 0.6467, 0.9319, 0.8334], ["Si", 0.6176, 0.2023, 0.7551], ["O", 0.2274, 0.2153, 0.8665], ["O", 0.6478, 0.7972, 0.96], ["O", 0.9722, 0.4674, 0.8732], ["O", 0.7783, 0.547, 0.8633], ["O", 0.4786, 0.0004, 0.6246], ["O", 0.83, 0.6367, 0.965], ["O", 0.3298, 0.9546, 0.6728], ["O", 0.486, 0.4753, 0.9651], ["O", 0.2023, 0.6743, 0.6787], ["O", 0.4892, 0.983, 0.9681], ["Si", 0.3635, 0.9786, 0.8497], ["O", 0.3548, 0.6644, 0.6238], ["O", 0.7039, 0.3797, 0.6264], ["O", 0.9122, 0.0358, 0.7774], ["O", 0.0492, 0.3214, 0.789], ["O", 0.6848, 0.349, 0.966], ["O", 0.4855, 0.9848, 0.8716], ["O", 0.8863, 0.5958, 0.669], ["O", 0.199, 0.8369, 0.6219], ["O", 0.3631, 0.8124, 0.9227], ["O", 0.6404, 0.8108, 0.624], ["O", 0.3728, 0.0537, 0.9253], ["O", 0.1417, 0.0351, 0.9165], ["O", 0.7695, 0.7821, 0.7476], ["Si", 0.6913, 0.8064, 0.925], ["Si", 0.5246, 0.3816, 0.7901], ["O", 0.553, 0.5597, 0.7173], ["O", 0.1398, 0.1398, 0.8128], ["O", 0.3189, 0.8403, 0.7252], ["O", 0.4954, 0.6641, 0.6714], ["O", 0.1747, 0.5923, 0.8071], ["Si", 0.1362, 0.5143, 0.6924], ["Si", 0.6776, 0.6093, 0.7418], ["Si", 0.6134, 0.9848, 0.8912], ["O", 0.951, 0.9762, 0.6218], ["O", 0.0162, 0.0337, 0.9649], ["O", 0.6175, 0.0645, 0.9207], ["O", 0.6961, 0.1983, 0.8393], ["O", 0.3373, 0.861, 0.8255], ["O", 0.0493, 0.7168, 0.8989], ["Si", 0.0065, 0.1583, 0.8007], ["O", 0.8394, 0.9585, 0.9234], ["O", 0.5039, 0.7708, 0.7228], ["O", 0.0744, 0.7934, 0.7049], ["O", 0.9752, 0.4984, 0.9674], ["Si", 0.2328, 0.0241, 0.9438], ["Si", 0.2938, 0.6484, 0.9333], ["Si", 0.9647, 0.7679, 0.6787], ["O", 0.7731, 0.0821, 0.8778], ["O", 0.7421, 0.3103, 0.7331], ["O", 0.0031, 0.1262, 0.6666], ["O", 0.3935, 0.3496, 0.8126]]}, "definitions": "The barrier for holes is the channel's valence edge less the insulator's, and that for electrons is the insulator's conduction edge less the channel's. By our own rule, the glass's valence edge passes over one filled level for every 20 anions, which in oxides usually puts it 0.2 to 0.7 eV under the highest, and with nitrogen can put it further. Its conduction edge passes over up to as many empty levels that are spread over fewer than ten atoms.", "notes_on_the_results": {"known_limit": "Against 12 measured cases on GaN and SiC, ten of this method's conduction edges were within about 0.8 eV, as often high as low. MgO's was about 3 eV too low, and that of an oxide of Al and Ti 1.5 eV too high. So a change in the barrier for electrons between insulators was no better than predicting none. "}, "run_times": ["r²SCAN and HSE06 on the channel's crystal (8 atoms): 8 s on 16 vCPUs (Intel Xeon).", "melt, quench and vibrations of the glass with PET-MAD, 6 runs (117 atoms): 2,438 to 2,602 s each on 4 vCPUs (AMD EPYC).", "r²SCAN relaxation of the glass in the DFT code, 6 runs (117 atoms): 114 to 294 s each on 16 vCPUs (AMD EPYC, Intel Xeon).", "levels of the glass in the DFT code, once with HSE06 and twice with dielectric-dependent PBE0, 6 runs (117 atoms): 205 to 374 s each on 16 vCPUs (AMD EPYC, Intel Xeon).", "melt and quench of the insulator on the channel with PET-MAD, 10 runs (288 atoms): 740 to 2,058 s each on 16 vCPUs (AMD EPYC, Intel Xeon).", "r²SCAN relaxation of the stack in the DFT code, 10 runs (384 atoms): 130 to 495 s each on 16 vCPUs (AMD EPYC, Intel Xeon)."]}